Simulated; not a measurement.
{"formula": "BaAgPuS3", "space_group": "Cmcm", "property": "orbital make-up of the electronic states", "method": {"name": "r²SCAN+rVV10, with Löwdin's projections of the states", "program": "our DFT code", "known_error": "In our tests on 61 crystals, our DFT code and VASP agreed within 0.05 eV on a centre and 1 point on a share nine times in ten, but another choice of orbitals often changes a share by 10 to 60% of itself, and typically moves a centre by 0.1 eV, or by 0.3 for an early metal's d and 0.7 for a metal's p."}, "notes": ["Our DFT code projects the states on free atoms' orbitals, made orthogonal by Löwdin's method, and our own script averages over energy, so counts and shares are approximate.", "A shell's centre is the mean energy of the middle 80% of its filled states, over all its element's atoms, and its marks are the means around their 10% and 90% points. Its count includes its share of the bonds, so a formally empty shell has one too.", "Energies are from the valence-band top, and states are counted down to −12 eV, or −17 for Ba 5p, Pu 6d and S 3p. A shell may have gaps between its marks, so its centre is a mean and needn't be a level. Weight in a distant band can pull a mark far out, and the centre too.", "In reality the 5f states of Pu are much changed by spin–orbit coupling and by correlation, which are left out, so their figures are only a rough guide.", "The shares of the highest filled and the lowest empty state are means over any states that are degenerate with them. Those within 0.3 eV can differ, since a flatter band nearby can outweigh that state.", "The rest of the states lies in shells that aren't named, such as most elements' outer s, or in no orbital, as between the atoms. Most metals' empty p shells aren't projected on, so their neighbours' counts and shares take in part of that weight.", "The empty d shell of Ba is projected on for the shares, and not for the counts.", "The d shells of Ba and Pu are wide enough to take in part of the neighbours' states, so their weight in the filled states can be too high.", "These states are calculated without spin–orbit coupling, which would split Ba 5p.", "The remaining notes are on the crystal's structure and ground state.", "A partly filled 5f shell has several states in r²SCAN, and a calculation can end in one that is up to 0.1 eV per atom above the lowest, with another gap and another ranking of the magnetic orders.", "r²SCAN puts the filled 5f levels of plutonium too high and the empty ones too low, so the real gap may be much wider than r²SCAN's.", "r²SCAN+rVV10 can choose the wrong magnetic order, or give one to a crystal that really has none."], "caution": "The crystal's structure or ground state is in some doubt; see the notes after the results.", "values": {"filled_shells": {"Ag 4d": {"electrons_per_atom": 9.7, "centre_eV": -4.94, "lower_mark_eV": -5.8, "upper_mark_eV": -2.5}, "Ba 5p": {"electrons_per_atom": 6.0, "centre_eV": -13.59, "lower_mark_eV": -14.3, "upper_mark_eV": -12.6}, "Pu 6d": {"electrons_per_atom": 2.2, "centre_eV": null, "lower_mark_eV": null, "upper_mark_eV": -2.3}, "Pu 5f": {"electrons_per_atom": 5.3, "centre_eV": -0.88, "lower_mark_eV": -2.3, "upper_mark_eV": -0.3}, "S 3p": {"electrons_per_atom": 4.9, "centre_eV": -3.27, "lower_mark_eV": -5.4, "upper_mark_eV": -1.8}}, "shares_within_0.3_eV_of_the_valence_band_top_percent": {"Pu 5f": 90, "S 3p": 7, "Ag 4d": 1, "Ba 5d": 1, "the rest": 1}, "shares_within_0.3_eV_of_the_conduction_band_bottom_percent": {"Pu 5f": 84, "S 3p": 6, "Ba 5d": 4, "Pu 6d": 3, "Ag 4d": 1, "the rest": 2}, "shares_of_the_highest_filled_state_percent": {"Pu 5f": 57, "S 3p": 35, "Ag 4d": 4, "Ba 5d": 1, "the rest": 2}, "shares_of_the_lowest_empty_state_percent": {"Pu 5f": 91, "Ba 5d": 2, "S 3p": 2, "Ag 4d": 1, "the rest": 2}, "other_spins_edge_below_the_valence_band_top_eV": 1.37, "other_spins_edge_above_the_conduction_band_bottom_eV": 0.66, "top_and_bottom_have_opposite_spins": false}, "structure": {"cell": {"a": 4.169, "b": 13.641, "c": 10.421}, "sites": [["Ag", "4c", 0, 0.4696, 0.25], ["Ba", "4c", 0, 0.747, 0.25], ["Pu", "4a", 0, 0, 0], ["S", "4c", 0, 0.0782, 0.25], ["S", "8f", 0, 0.3644, 0.053]], "relaxed_in": "r²SCAN+rVV10", "starting_structure": "a calculated one from the Alexandria database"}, "ground_state": {"method": "r²SCAN+rVV10", "program": "our DFT code", "energy_above_hull_meV_per_atom": 0, "magnetic_order": "ferromagnetic", "kind_of_order_is_decided_in_this_method": false}, "notes_on_the_results": {"notes": ["Part of Pu 6d lies far down, among the s bands, which pull its lower mark down to −13.3 eV, and can pull its centre too, which comes out at −5.41 eV, so neither is given as a value.", "The highest energy at which Ba 5p holds most of the states is −13.39 eV, with no empty range between that and the next filled states.", "The remaining notes are on the crystal's structure and ground state.", "The ground state's moments on plutonium are the spins alone, without the orbital moments that spin–orbit coupling brings. The real moments on plutonium, and their order, may be quite different, or they may vanish.", "The magnetic order is undecided, since the lowest states are too close to rank with confidence.", "The gap depends on the order: in r²SCAN+rVV10 and on the same k-points, another state, with opposed spins and no net moment, has a gap that is 0.05 eV wider."]}, "run_times": {"this_property": ["Our DFT code, r²SCAN+rVV10 single point with density of states, 2 runs (12 atoms, 192 k-points, 1,176-point k-mesh for the density of states, spin-polarised): 2.3 to 3.5 min each on 16 vCPUs (Intel Xeon).", "Of these, the runs added for the analysis of the shells (methods run: r²SCAN+rVV10) used 56 vCPU-minutes.", "Of these, the runs added for the analysis of the band edges (methods run: r²SCAN+rVV10) used 37 vCPU-minutes.", "A calculation may also rest on runs that weren't added for it."]}}